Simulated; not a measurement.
{"formula": "La2Ag5Zn12", "space_group": "R-3m", "property": "Bader charges", "method": {"name": "r²SCAN, with Bader's analysis of the density", "program": "our DFT code", "known_error": "In our tests on over 100 crystals, our DFT code's and VASP's mean charges of an element differed by 0.01 e in the median, and by about 0.3 e at most, in perchlorates, where our DFT code's match a calculation with all the electrons."}, "notes": ["Sites are numbered by element in the order of the structure's list, and are given only where an element's atoms differ by 0.05 e or more.", "A Bader charge is not an oxidation state: in a salt it's usually smaller, and in an alloy it also counts how the atoms share the space.", "Our own script averages the atoms' charges, and gives any maximum of the density on a bond between two like atoms of a non-metal or metalloid to those atoms.", "Electrons between the atoms, as in an electride, count as an atom's unless the density has a maximum there."], "values": {"mean_charges_e": {"La": 1.45, "Ag": -0.37, "Zn": -0.09}, "charges_of_unlike_sites_e": {"Ag1": -0.23, "Ag2": -0.46, "Zn1": -0.06, "Zn2": -0.12}, "mean_basin_volumes_Å3": {"La": 22.8, "Ag": 18.4, "Zn": 16.2}}, "structure": {"cell": {"a": 9.233, "c": 13.471}, "sites": [["La", "6c", 0, 0, 0.3417], ["Ag", "6c", 0, 0, 0.1022], ["Ag", "9d", 0.5, 0, 0.5], ["Zn", "18f", 0.2937, 0, 0], ["Zn", "18h", 0.1615, 0.8385, 0.4903]], "relaxed_in": "r²SCAN", "starting_structure": "a calculated one from the Alexandria database"}, "ground_state": {"method": "r²SCAN", "program": "our DFT code", "energy_above_hull_meV_per_atom": 25, "magnetic_order": "none"}, "run_times": {"this_property": ["Our DFT code, r²SCAN single point with Bader charges (19 atoms, 7×7×7 k-mesh): 24 s on 16 vCPUs (Intel Xeon)."]}}